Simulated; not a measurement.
{"formula": "La2C2S", "space_group": "C2/c", "property": "Bader charges", "method": {"name": "r²SCAN, with Bader's analysis of the density", "program": "our DFT code", "known_error": "In our tests on over 100 crystals, our DFT code's and VASP's mean charges of an element differed by 0.01 e in the median, and by about 0.3 e at most, in perchlorates, where our DFT code's match a calculation with all the electrons."}, "notes": ["A Bader charge is not an oxidation state: in a salt it's usually smaller, and in an alloy it also counts how the atoms share the space.", "Our own script averages the atoms' charges, and gives any maximum of the density on a bond between two like atoms of a non-metal or metalloid to those atoms.", "Electrons between the atoms, as in an electride, count as an atom's unless the density has a maximum there."], "values": {"mean_charges_e": {"La": 1.75, "C": -1.03, "S": -1.44}, "mean_basin_volumes_Å3": {"La": 21.7, "C": 15.6, "S": 29.5}}, "structure": {"cell": {"a": 14.618, "b": 4.129, "c": 7.118, "beta": 104.35}, "sites": [["La", "8f", 0.1318, 0.2199, 0.1509], ["C", "8f", 0.2205, 0.3381, 0.5337], ["S", "4e", 0, 0.7209, 0.25]], "relaxed_in": "r²SCAN", "starting_structure": "a calculated one from the Alexandria database"}, "ground_state": {"method": "r²SCAN", "program": "our DFT code", "energy_above_hull_meV_per_atom": 35, "magnetic_order": "none"}, "notes_on_the_results": {"notes": ["The remaining notes are on the crystal's structure and ground state.", "The crystal lies 35 meV per atom above another structure of this formula, one from our own calculations in space group C2/m."]}, "run_times": {"this_property": ["Our DFT code, r²SCAN single point with Bader charges (10 atoms, 432 k-points): 10 s on 16 vCPUs (AMD EPYC)."]}}